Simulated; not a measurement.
{"formula": "Ba2Mg5Ag5", "space_group": "Pmmm", "property": "electric field gradients and quadrupole couplings", "method": {"name": "r²SCAN", "program": "dft", "known_error": "These runs use the DFT code's usual PAW data, as the ground state did."}, "notes": ["The gradients are for atoms at rest. Vzz is the tensor's principal value of largest size. A coupling is the size of eQVzz/h, for the isotope's tabulated quadrupole moment Q (Stone, IAEA, INDC(NDS)-0833, 2021). A site's number counts its element's sites in the structure's order.", "The gradients are those of the magnetic state, whose order, uneven filling of the orbitals or slight distortion can give a site a gradient or an asymmetry that the structure's symmetry forbids. Where it makes a site's atoms differ, the largest is given. An NQR line leaves out the hyperfine field of that order, which would split it."], "caution": "Some of these results are doubtful; see the notes after them.", "structure": {"cell": {"a": 4.591, "b": 6.166, "c": 10.558}, "sites": [["Ba", "1a", 0, 0, 0], ["Ba", "1g", 0, 0.5, 0.5], ["Mg", "1d", 0.5, 0, 0.5], ["Mg", "4v", 0.5, 0.2526, 0.2418], ["Ag", "1f", 0.5, 0.5, 0], ["Ag", "2q", 0, 0, 0.3307], ["Ag", "2r", 0, 0.5, 0.1639]], "relaxed_in": "r²SCAN", "starting_structure": "a calculated one from the Alexandria database"}, "values": {"sites": {"Ba1": {"Vzz_1e21_V_per_m2": 6.94, "asymmetry": 0.09, "isotope": "137Ba", "quadrupole_coupling_size_MHz": 39.6, "highest_NQR_line_MHz": 19.8}, "Ba2": {"Vzz_1e21_V_per_m2": 7.27, "asymmetry": 0.05, "isotope": "137Ba", "quadrupole_coupling_size_MHz": 41.5, "highest_NQR_line_MHz": 20.8}, "Mg1": {"Vzz_1e21_V_per_m2": 1.16, "asymmetry": 0.31, "Vzz_axis": "along b", "isotope": "25Mg", "quadrupole_coupling_size_MHz": 5.59, "highest_NQR_line_MHz": 1.65}, "Mg2": {"Vzz_1e21_V_per_m2": 1.37, "asymmetry": 0.06, "Vzz_axis": "at 90° to its shortest bond (to Ag)", "isotope": "25Mg", "quadrupole_coupling_size_MHz": 6.6, "highest_NQR_line_MHz": 1.98}, "Ag1": {"Vzz_1e21_V_per_m2": 6.98, "asymmetry": 0.14}, "Ag2": {"Vzz_1e21_V_per_m2": -2.72, "asymmetry": 0.2}, "Ag3": {"Vzz_1e21_V_per_m2": -4.6, "asymmetry": 0.48}}}, "ground_state": {"method": "r²SCAN", "program": "dft", "energy_above_hull_meV_per_atom": 32, "magnetic_order": "ferromagnetic", "kind_of_order_is_decided_in_this_method": false}, "notes_on_the_results": {"notes": ["At Ba1, Ba2, Ag1, Ag2 and Ag3, a coarser mesh of k-points may change the gradient by up to a quarter, or by 0.04 × 10²¹ V/m² where it is small.", "The remaining notes are on the crystal's structure and ground state.", "The magnetic order is undecided, since no order with opposed spins was tried. DFT often gives a metal weak moments that the real one lacks, so this one's may not be real."]}, "run_times": {"this_property": ["r²SCAN single point with electric field gradients (12 atoms, 660 k-points, spin-polarised): 2.0 min on 16 vCPUs (Intel Xeon).", "r²SCAN single point with electric field gradients on a coarser k-mesh as a check (12 atoms, 288 k-points, spin-polarised): 3.8 min on 4 vCPUs (Intel Xeon).", "Together these used 48 vCPU-minutes."]}}